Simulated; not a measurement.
{"formula": "Ta3Br7", "space_group": "Cmce", "property": "relaxed structure and formation energy", "method": {"name": "r²SCAN+rVV10", "program": "dft", "known_error": "On layered crystals in our tests, it missed measured formation enthalpies by 0.08 eV per atom and volumes by 1.9% on average. Its competing phases and elements may have used any of our builds. Put on one zero, their energies agreed within 0.13 meV per atom in nine of ten, but about one magnetic run in fifty ended in another state."}, "notes": ["The values with spin–orbit coupling rest on a further run, with no atom moved. All the others leave it out.", "The hull is built from a list of measured and predicted phases of these elements, in the same method. Most of those were relaxed by a learned potential and then loosely by DFT, which in a few left the potential's cell as it was.", "In our tests the cohesive energies of 22 transition metals missed by 0.4 eV per atom on average, and a compound carries its elements' errors in proportion.", "A label such as Ta1 counts that element's sites, in the structure's order.", "The formation energy is relative to bcc Ta and solid Br₂.", "Our list of phases has no other structure of this formula, so none was compared.", "The gap of a halide in r²SCAN+rVV10 is typically 25 to 35% too narrow, by our tests."], "structure": {"cell": {"a": 14.099, "b": 13.248, "c": 11.591}, "sites": [["Ta", "8f", 0, 0.1251, 0.0885], ["Ta", "16g", 0.1046, 0.0581, 0.8923], ["Br", "8d", 0.2558, 0, 0], ["Br", "8e", 0.25, 0.3572, 0.25], ["Br", "8f", 0, 0.1419, 0.7308], ["Br", "16g", 0.1247, 0.0948, 0.2472], ["Br", "16g", 0.1253, 0.2362, 0.9868]], "relaxed_in": "r²SCAN+rVV10", "before_relaxation": {"source": "a measured one from the Crystallography Open Database", "space_group": "Cmce", "cell": {"a": 14.063, "b": 13.177, "c": 11.57}, "sites": [["Ta", "8f", 0, 0.1266, 0.0897], ["Ta", "16g", 0.1052, 0.0588, 0.8915], ["Br", "8d", 0.2555, 0, 0], ["Br", "8e", 0.25, 0.3569, 0.25], ["Br", "8f", 0, 0.1437, 0.731], ["Br", "16g", 0.125, 0.0946, 0.2476], ["Br", "16g", 0.1252, 0.2367, 0.9872]]}}, "values": {"formation_energy_eV_per_atom": -1.021, "energy_above_hull_meV_per_atom": 0, "cohesive_energy_eV_per_atom": 4.56, "band_gap_eV": 1.34, "gap_is_direct": false, "least_direct_gap_eV": 1.35, "density_g_per_cm3": 6.76, "volume_Å3_per_atom": 27.06, "magnetic_order": "none", "formation_energy_with_spin_orbit_eV_per_atom": -1.016, "band_gap_with_spin_orbit_eV": 1.27, "least_direct_gap_with_spin_orbit_eV": 1.29, "dimensions_of_bonding": 2, "is_polar": false, "nearest_neighbours_Å": {"Ta–Br": 2.58}, "neighbours": {"Ta1": "5 Br (4 at 2.58 and 1 at 3.50 Å) and 4 Ta at 2.85 Å [4 more Br at 4.10 to 4.15 Å]", "Ta2": "5 Br at 2.59 to 2.86 Å and 4 Ta (2 at 2.85, 1 at 2.93 and 1 at 2.95 Å)", "Br1, Br4 and Br5": "2 Ta at 2.58 to 2.62 Å (66 to 69° apart)", "Br2": "2 Ta at 2.86 Å (134° apart)", "Br3": "3 Ta (2 at 2.63 and 1 at 3.50 Å, the nearest two 68° apart)"}, "lowest_mixture_of_other_formulas": [{"formula": "Ta2Br5", "space_group": "Ia-3d", "share_of_atoms": 0.98, "formation_energy_eV_per_atom": -1.029, "structure_is_from": "the Materials Project"}, {"formula": "Ta", "space_group": "P-42_1m", "share_of_atoms": 0.02, "formation_energy_eV_per_atom": -0.005, "lies_below_the_elements_reference": true, "structure_is_from": "the Materials Project"}], "energy_above_that_mixture_meV_per_atom": -12}, "measured": ["Measured at an unlisted temperature: a = 14.063 Å, b = 13.177 Å and c = 11.570 Å (Zeitschrift für Kristallographie 210, 607, 1995; COD 8103873). The relaxed volume is 1.0% larger. In the measured cell, the relaxed fractional coordinates put every atom within 0.03 Å of its measured place.", "Measured: volume 26.80 Å³/atom (diffraction)."], "notes_on_the_results": {"notes": ["DFT reaches this structure both by itself and after a learned potential has taken the relaxation's first steps. No distortion of lower symmetry was looked for, except any that an order of spins or orbitals brings, so the crystal may be unstable against one.", "Through its 5 Br, each Ta shares corners with 6 Ta (Ta–Br–Ta 66 to 135°).", "The strongest bonds, judged by their lengths, form layers, and the shortest contact between those is Ta–Br at 3.50 Å.", "The relaxed crystal is itself among the listed phases, one from the Materials Project, and the Materials Project or the COD lists a sample in its space group.", "No moments survive from a start with parallel spins.", "The band gap is indirect, from Γ to a point near k = (0.55, 0, 0). At their nearest, the two edges' k-points lie 0.24 Å⁻¹ apart. The least direct gap lies at a point near k = (0.55, 0, 0). Here k is in the reciprocal axes of the conventional cell."]}, "run_times": {"relaxation_and_ground_state": ["The learned potential PET-MAD, first guess at the structure, which DFT may not use (40 atoms): 16 s on 4 vCPUs (AMD EPYC).", "r²SCAN+rVV10 single point, 2 runs (40 atoms, 8 k-points, spin-polarised): 15 to 17 s each on 16 vCPUs (AMD EPYC).", "r²SCAN+rVV10 single point (40 atoms, 8 k-points): 22 s on 4 vCPUs (AMD EPYC).", "r²SCAN+rVV10 relaxation, 4 runs (40 atoms): from 15 s (8 k-points, 5 steps) to 24 s (8 k-points, 8 steps) on 16 vCPUs (AMD EPYC), summing to 76 s.", "r²SCAN+rVV10 single point with band energies, 2 runs (40 atoms, 8 k-points): 29 s (bands at 34 k-points) and 37 s (bands at 37 k-points) on 16 vCPUs (AMD EPYC).", "r²SCAN+rVV10+SOC single point with band energies (40 atoms, 8 k-points, bands at 11 k-points): 39 s on 16 vCPUs (AMD EPYC).", "Together these used 59 vCPU-minutes."]}}